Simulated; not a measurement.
{"formula": "Ca4Ga3", "space_group": "R-3m", "property": "optical response and colour of a metal", "method": {"name": "r²SCAN", "program": "dft", "known_error": "In our tests on 21 metals, its reflectance near 633 nm missed the measured one by 4 percentage points in the median, but by 19 to 28 in copper, TiN and AuAl₂, and in an earlier test by 38 in VN."}, "notes": ["The spectrum is that of independent particles, without local fields or spin–orbit coupling. The free electrons' damping isn't calculated, but taken as 0.1 eV. The transitions between bands are smeared by 0.1 eV, and their lifetimes, which would smooth peaks and dips, are left out.", "A reflectance is a flat surface's at normal incidence, and the colour is that of its mirror reflection in daylight. They and ε are means over polarisations. The film is free-standing and has that mean ε, and the sunlight is AM1.5G. The sphere is far smaller than the wavelength, and a value for a range is a mean over photon energy. The dip is the lowest clear local minimum from 390 to 750 nm, and its place is only rough.", "The lowest plasmon is taken as the first energy at which ε₁ rises through zero with an ε₂ under 2, or under 5 if that zero is sharp. The strongest peak of energy loss can lie far higher. Over 8 eV ε₁ often grazes zero, so the plasmon can be many eV wide, and another zero could have counted. Its energy hasn't been tested against measurement."], "values": {"unscreened_plasma_energy_of_free_electrons_eV": 2.81, "least_unscreened_plasma_energy_over_polarisations_eV": 2.51, "polarisation_of_plasmon_and_onset": "across c", "lowest_plasmon_eV": 10.94, "interband_onset_eV": null, "reflectance_percent": {"450 nm": 61, "550 nm": 61, "633 nm": 62, "650 nm": 62}, "permittivity_at_633_nm": {"ε1": -8.3, "ε2": 16}, "dip_in_reflectance": {"wavelength_nm": 520, "reflectance_percent": 56}, "interband_ε2": {"0.5 eV": 58, "0.75 eV": 36, "1 eV": 31, "1.25 eV": 37, "1.5 eV": 23, "2 eV": 15, "3 eV": 5.7, "5 eV": 4.5}, "plasmonic_quality_−ε1/ε2_at_633_nm": 0.52, "colour_CIELAB": {"L*": 82, "a*": 3, "b*": 2, "C*": 3}, "sunlight_absorbed_by_an_opaque_piece_percent": 38, "daylight_through_a_10_nm_film_percent": 33, "width_of_hyperbolic_range_eV": 0.0, "absorption_of_a_small_sphere_in_water_um2_per_um3": {"400 to 700 nm": 28, "700 to 1350 nm": 5.1}, "mean_interband_ε2_from_800_to_2500_nm": 35}, "structure": {"cell": {"a": 5.145, "c": 25.381}, "sites": [["Ca", "6c", 0, 0, 0.1246], ["Ca", "6c", 0, 0, 0.375], ["Ga", "3a", 0, 0, 0], ["Ga", "6c", 0, 0, 0.2516]], "relaxed_in": "r²SCAN", "starting_structure": "a calculated one from the Alexandria database"}, "ground_state": {"method": "r²SCAN", "program": "dft", "energy_above_hull_meV_per_atom": 89, "magnetic_order": "none"}, "notes_on_the_results": {"notes": ["The free electrons' plasma energy is 2.81 eV (3.0 across c and 2.5 along c). The plasmon is given for light polarised across c, where the crystal conducts best. That polarisation's ε₁ first rises through zero at 1.02 eV, but with an ε₂ of 32 that is too damped to count as a plasmon. The lowest zero that is sharp, or has little loss, is the plasmon at 10.94 eV.", "For light polarised across c, the ε₂ of the transitions between bands is already over 1 at 0.3 eV, the lowest energy that is looked at, so no onset is given. A clear window, in which it stays under 1 just above the plasmon, is looked for only where the plasmon lies under 5 eV.", "At 633 nm, depending on the polarisation, it reflects 61% across c and 65% along c, a contrast of 4 points.", "The absorption of a small sphere of it in water has no strong, clear peak between 0.5 and 5 eV, but rises to 97 μm² per μm³ by 5 eV. The sphere's plasmon needs ε₁ near −3.5 and a small ε₂.", "From 0.79 eV to 1.02 eV, ε₁ is negative for one polarisation and positive for another, and that is the widest of several such stretches. But to count as hyperbolic it has to be larger in size than ε₂ in both, and no such range is 0.05 eV wide. Within that stretch it comes nearest at 0.92 eV, where ε is −1.9 + 36i across c and 2.8 + 32i along c."]}, "run_times": {"this_property": ["r²SCAN single point with independent-particle optics (7 atoms, 338 k-points, 169-point k-mesh for the optics, 114 bands, k·p interpolation between the k-points): 49 s on 4 vCPUs (Intel Xeon)."]}}